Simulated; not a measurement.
{"material": "amorphous Ga₁₃Se₈₇", "nominal_atomic_percent": {"Ga": 13.0, "Se": 87.0}, "how_its_cells_were_made": "A learned potential (a NEP) cooled 6 melts of about 100 atoms (starting temperature 1200 K) at 0.7 K/ps, under 0.3 GPa, and another, PET-MAD, annealed them. VASP, in r²SCAN+rVV10 without spin, then relaxed each glass's atoms and volume at 0 K. The melts were cooled under a load, which was chosen to bring six trial glasses near their measured densities. So fast a quench leaves more disorder than a real glass has, and the composition may really crystallise or unmix.", "cell": "Number 1 of 6. One cell's values scatter about the glass's.", "atoms_in_the_cell": {"Ga": 14, "Se": 90}, "structure": {"method": "A learned potential's quench, last relaxed in r²SCAN+rVV10 by our DFT code.", "cubic_cell_side_angstrom": 14.618, "positions_angstrom": {"Ga": [[10.26, 11.12, 4.61], [0.42, 13.2, 6.48], [1.18, 6.94, 10.2], [12.79, 1.33, 8.31], [13.27, 3.84, 5.46], [13.88, 7.14, 7.23], [13.96, 10.07, 5.02], [10.35, 13.49, 1.99], [11.75, 0.1, 4.88], [3.02, 0.77, 5.7], [13.6, 4.24, 9.29], [13.11, 1.54, 11.86], [0.53, 10.19, 8.7], [11.66, 11.6, 7.56]], "Se": [[4.97, 3.2, 14.22], [9.1, 3.66, 10.07], [6.54, 11.91, 13.34], [7.7, 3.21, 8.24], [8.21, 9.04, 11.54], [6.68, 14.33, 8.36], [8.39, 1.1, 7.5], [13.46, 11.39, 0.27], [10.56, 10.97, 9.57], [8.07, 1.26, 12.86], [9.65, 6.23, 7.21], [2.5, 7.96, 13.07], [8.43, 7.22, 13.0], [9.58, 6.76, 4.96], [13.91, 8.82, 2.97], [7.63, 13.14, 10.13], [8.64, 10.99, 12.78], [2.13, 2.76, 6.75], [4.32, 4.86, 8.11], [7.73, 6.49, 2.12], [10.04, 1.4, 14.24], [2.48, 10.35, 10.04], [6.82, 14.1, 1.39], [7.37, 6.03, 4.37], [6.04, 5.95, 9.35], [12.3, 5.25, 11.03], [6.19, 6.69, 13.46], [5.49, 8.45, 0.23], [6.64, 11.76, 1.06], [0.15, 12.16, 4.38], [3.56, 13.7, 2.46], [8.32, 11.21, 8.93], [1.37, 13.6, 13.29], [0.81, 8.92, 6.65], [0.07, 6.78, 3.79], [13.97, 8.67, 10.3], [14.51, 2.07, 9.89], [13.43, 3.69, 14.56], [1.2, 8.05, 0.38], [8.39, 14.57, 3.06], [12.45, 14.38, 2.66], [3.83, 3.4, 9.88], [2.4, 6.72, 1.92], [10.34, 13.06, 6.09], [7.7, 3.38, 11.96], [4.86, 0.76, 11.59], [12.21, 8.18, 13.28], [12.31, 14.0, 11.31], [8.11, 10.29, 3.96], [14.3, 1.58, 13.95], [6.36, 7.73, 7.79], [11.86, 3.18, 3.62], [4.39, 12.43, 4.2], [1.05, 5.23, 11.89], [11.71, 9.72, 5.98], [13.74, 0.67, 6.18], [10.24, 1.99, 4.85], [0.03, 3.61, 2.01], [6.16, 2.79, 5.01], [4.12, 13.24, 11.04], [12.02, 3.57, 7.54], [8.62, 8.11, 8.24], [2.09, 0.62, 3.43], [5.1, 3.55, 3.12], [10.18, 13.69, 14.2], [2.09, 4.47, 1.28], [3.19, 8.12, 9.66], [1.77, 13.54, 10.96], [0.73, 5.53, 8.24], [5.41, 0.59, 5.45], [11.31, 5.97, 1.67], [6.42, 9.98, 5.64], [3.13, 10.42, 4.2], [4.13, 9.66, 13.37], [6.54, 2.85, 1.3], [3.37, 4.78, 11.73], [9.18, 4.87, 1.26], [1.08, 11.43, 14.19], [13.86, 12.23, 8.42], [3.91, 1.14, 13.79], [10.55, 11.11, 2.27], [11.5, 3.35, 12.23], [12.14, 10.51, 13.14], [1.02, 3.79, 4.94], [12.79, 6.31, 5.27], [2.55, 13.69, 7.33], [4.95, 8.88, 4.19], [12.29, 7.7, 8.93], [11.07, 8.07, 0.79], [11.07, 0.15, 9.44]]}}, "density": {"method": "The volume that VASP's r²SCAN+rVV10 gave after the learned potential's quench.", "known_error": "It was about 4% under the measured density in 32 chalcogenide glasses and films.", "g_per_cm3": 4.3}, "thermal_conductivity": {"method": "Calculated by the harmonic theory of Allen and Feldman, in r²SCAN+rVV10 without spin, by our plane-wave PAW DFT code. That relaxed the cell's atoms again at its volume, to 0.003 eV/Å, and found its force constants by perturbation theory, at 420 eV and Γ. They were interpolated to 4×4×4 wavevectors. The long-ranged forces of the Born charges are left out in this cell, where the filled and empty levels at that k-point, which may be a defect's, lie within 0.5 eV, and the levels there are smeared by 0.05 eV. A mode's diffusivity sums its couplings to the others by the heat flux, and we gave that sum's delta function a Gaussian's standard deviation of 0.35 meV, which is four spacings of the lower half of the modes. The modes have Bose–Einstein statistics, and the structure is frozen at every temperature. Anharmonicity, the long free paths of sound waves, any electrons' heat and a film's interfaces are left out.", "known_error": "It usually reads low, and it failed its check on changes. For about 35 chalcogenide glasses and films at room temperature, it gave a median of about 0.75 of the measured value, and 0.6 to 1.15 for eight in ten. Most bulk selenides read about 0.7, as did Ge₂Sb₂Te₅, the best-measured film, while one laboratory's films and two Te-rich glasses mostly read high. It followed the changes among bulk Ge–Ga–Se glasses, but among like tellurides it did worse than assuming none. Other temperatures are unchecked, and many such glasses soften or crystallise below 600 K.", "at_300_k_w_per_m_k": 0.143, "along_x_y_and_z_at_300_k_w_per_m_k": [0.13, 0.158, 0.142], "by_temperature_w_per_m_k": {"100 K": 0.131, "150 K": 0.138, "200 K": 0.141, "250 K": 0.142, "300 K": 0.143, "400 K": 0.144, "500 K": 0.144, "600 K": 0.145}}, "run_times": ["r²SCAN+rVV10 relaxation, perturbation theory and Allen–Feldman sums in our DFT code (104 atoms): 4,539 s on 16 vCPUs (AMD EPYC)."]}